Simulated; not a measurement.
{"series": "A molecule breaks one of a surface atom's bonds (the proton's relay: none; the surface: α-cristobalite SiO₂(101) with 4.9 single silanols per nm²; the site: 1; the bond: to *O (a back bond); the atom's end groups: (OCH₃); the atom's bonds to the solid: 3)", "what_changes": "the etchant", "about": "These values are gathered from the members' own records, and the series may have further members that aren't given here. A pair of members is compared in the methods that have both. The methods disagree on it if two put it in opposite orders, each by more than any stated margin, and it's otherwise too close to tell if one is within that margin. Signs are counted likewise. A percentage is null where the mean size is within the margin. Agreement between methods doesn't show that they're right.", "quantities": [{"quantity": "the barrier from the lowest earlier minimum on the surface to the saddle, in eV", "methods_and_checks": ["Plane-wave PAW DFT on slabs in VASP 6.6.1, with no zero-point terms. A learned potential proposed the structures, r²SCAN+rVV10 converged them, and any other method is a single point on those. Where 17 saddles from the same search were set against experiments, mostly for small molecules on silicon and metals, r²SCAN+rVV10's energy from the gas was off by 0.38 eV on average (70% of their mean size), and too low in 16. Against seven measured activation energies of eliminations from silanes, halodisilanes and germanes in the gas, r²SCAN+rVV10 with zero-point terms was off by 0.18 eV on average (8%), and missed our mark on the changes between like reactions (0.28 eV off, or about 100% of their mean size). On those molecules ωB97M-V (7%) and CCSD(T) (5%) met our marks. The highest step of one atom's removal didn't predict the measured activation energies of eight whole etches of Si and SiO₂, and missed our mark. Three of those, all by halogens or their atoms, had a stage for which no path to a stable product was found, and the other five were off by 0.8 eV on average (about 80%). These checks, and any counts of repeated searches, are from calculations in our DFT code, another code. The quickest 26 of 28 steps that were searched afresh in both codes had the same sort of outcome, though in one a search found only a part of the path. Their r²SCAN+rVV10 barriers and other energies differed by a mean 0.018 eV (under 2%), and by at most 0.05 eV but for two reaction energies (0.13 and 0.28 eV), whose searches probably found different products. The other 2 weren't compared. RPBE has no dispersion term, so can put a state that dispersion binds, as it does a large adsorbed molecule, far too high. The methods' agreement is therefore also counted without it. A value “on a cluster” is a hybrid's on the slab, corrected to the named method on a cluster that is cut from it, and so isn't independent of that hybrid's."], "members": [{"member": "HCl", "r²SCAN+rVV10": 1.65, "CCSD(T) on a cluster": 1.71, "HSE06-D3(BJ)": 1.67, "rev-vdW-DF2": 1.55, "RPBE": 1.69, "ωB97M-V on a cluster": 1.6}, {"member": "HF", "r²SCAN+rVV10": 1.61, "CCSD(T) on a cluster": 1.76, "HSE06-D3(BJ)": 1.7, "rev-vdW-DF2": 1.56, "RPBE": 1.66, "ωB97M-V on a cluster": 1.66}, {"member": "H₂O", "r²SCAN+rVV10": 1.81, "CCSD(T) on a cluster": 1.98, "HSE06-D3(BJ)": 1.89, "rev-vdW-DF2": 1.75, "RPBE": 1.93, "ωB97M-V on a cluster": 1.88}], "agreement": {"margin": 0.03, "all methods but CCSD(T) on a cluster and RPBE and ωB97M-V on a cluster": {"on_each_member's_sign": {"agree": 3, "disagree": 0}, "on_each_pair's_order": {"agree": 2, "disagree": 0, "too_close_to_tell": 1}}, "all methods": {"on_each_member's_sign": {"agree": 3, "disagree": 0}, "on_each_pair's_order": {"agree": 2, "disagree": 1}}, "HSE06-D3(BJ) against r²SCAN+rVV10": {"on_each_member's_sign": {"agree": 3, "disagree": 0}, "on_each_pair's_order": {"agree": 2, "disagree": 0, "too_close_to_tell": 1}, "mean_difference": 0.0633, "mean_absolute_difference_as_percent_of_the_mean_size": 3.7, "mean_absolute_difference_in_changes_between_members_as_percent_of_their_mean_size": 35.0}, "rev-vdW-DF2 against r²SCAN+rVV10": {"on_each_member's_sign": {"agree": 3, "disagree": 0}, "on_each_pair's_order": {"agree": 2, "disagree": 0, "too_close_to_tell": 1}, "mean_difference": -0.07, "mean_absolute_difference_as_percent_of_the_mean_size": 4.1, "mean_absolute_difference_in_changes_between_members_as_percent_of_their_mean_size": 25.0}, "CCSD(T) on a cluster against r²SCAN+rVV10": {"on_each_member's_sign": {"agree": 3, "disagree": 0}, "on_each_pair's_order": {"agree": 2, "disagree": 1}, "mean_difference": 0.127, "mean_absolute_difference_as_percent_of_the_mean_size": 7.5, "mean_absolute_difference_in_changes_between_members_as_percent_of_their_mean_size": 55.0}, "RPBE against r²SCAN+rVV10": {"on_each_member's_sign": {"agree": 3, "disagree": 0}, "on_each_pair's_order": {"agree": 2, "disagree": 0, "too_close_to_tell": 1}, "mean_difference": 0.07, "mean_absolute_difference_as_percent_of_the_mean_size": 4.1, "mean_absolute_difference_in_changes_between_members_as_percent_of_their_mean_size": 40.0}, "ωB97M-V on a cluster against r²SCAN+rVV10": {"on_each_member's_sign": {"agree": 3, "disagree": 0}, "on_each_pair's_order": {"agree": 2, "disagree": 1}, "mean_difference": 0.0233, "mean_absolute_difference_as_percent_of_the_mean_size": 3.4, "mean_absolute_difference_in_changes_between_members_as_percent_of_their_mean_size": 60.0}}}, {"quantity": "the largest rise on the whole way from the reactants to the products, any desorption included, in eV", "methods_and_checks": ["Plane-wave PAW DFT on slabs in VASP 6.6.1, with no zero-point terms. A learned potential proposed the structures, r²SCAN+rVV10 converged them, and any other method is a single point on those. Where 17 saddles from the same search were set against experiments, mostly for small molecules on silicon and metals, r²SCAN+rVV10's energy from the gas was off by 0.38 eV on average (70% of their mean size), and too low in 16. Against seven measured activation energies of eliminations from silanes, halodisilanes and germanes in the gas, r²SCAN+rVV10 with zero-point terms was off by 0.18 eV on average (8%), and missed our mark on the changes between like reactions (0.28 eV off, or about 100% of their mean size). On those molecules ωB97M-V (7%) and CCSD(T) (5%) met our marks. The highest step of one atom's removal didn't predict the measured activation energies of eight whole etches of Si and SiO₂, and missed our mark. Three of those, all by halogens or their atoms, had a stage for which no path to a stable product was found, and the other five were off by 0.8 eV on average (about 80%). These checks, and any counts of repeated searches, are from calculations in our DFT code, another code. The quickest 26 of 28 steps that were searched afresh in both codes had the same sort of outcome, though in one a search found only a part of the path. Their r²SCAN+rVV10 barriers and other energies differed by a mean 0.018 eV (under 2%), and by at most 0.05 eV but for two reaction energies (0.13 and 0.28 eV), whose searches probably found different products. The other 2 weren't compared. RPBE has no dispersion term, so can put a state that dispersion binds, as it does a large adsorbed molecule, far too high. The methods' agreement is therefore also counted without it. A value “on a cluster” is a hybrid's on the slab, corrected to the named method on a cluster that is cut from it, and so isn't independent of that hybrid's."], "members": [{"member": "HCl", "r²SCAN+rVV10": 1.65, "CCSD(T) on a cluster": 1.71, "HSE06-D3(BJ)": 1.67, "rev-vdW-DF2": 1.55, "RPBE": 1.69, "ωB97M-V on a cluster": 1.6}, {"member": "HF", "r²SCAN+rVV10": 1.61, "CCSD(T) on a cluster": 1.76, "HSE06-D3(BJ)": 1.7, "rev-vdW-DF2": 1.56, "RPBE": 1.66, "ωB97M-V on a cluster": 1.66}, {"member": "H₂O", "r²SCAN+rVV10": 1.81, "CCSD(T) on a cluster": 1.98, "HSE06-D3(BJ)": 1.89, "rev-vdW-DF2": 1.75, "RPBE": 1.93, "ωB97M-V on a cluster": 1.88}], "agreement": {"margin": 0.03, "all methods but CCSD(T) on a cluster and RPBE and ωB97M-V on a cluster": {"on_each_member's_sign": {"agree": 3, "disagree": 0}, "on_each_pair's_order": {"agree": 2, "disagree": 0, "too_close_to_tell": 1}}, "all methods": {"on_each_member's_sign": {"agree": 3, "disagree": 0}, "on_each_pair's_order": {"agree": 2, "disagree": 1}}, "HSE06-D3(BJ) against r²SCAN+rVV10": {"on_each_member's_sign": {"agree": 3, "disagree": 0}, "on_each_pair's_order": {"agree": 2, "disagree": 0, "too_close_to_tell": 1}, "mean_difference": 0.0633, "mean_absolute_difference_as_percent_of_the_mean_size": 3.7, "mean_absolute_difference_in_changes_between_members_as_percent_of_their_mean_size": 35.0}, "rev-vdW-DF2 against r²SCAN+rVV10": {"on_each_member's_sign": {"agree": 3, "disagree": 0}, "on_each_pair's_order": {"agree": 2, "disagree": 0, "too_close_to_tell": 1}, "mean_difference": -0.07, "mean_absolute_difference_as_percent_of_the_mean_size": 4.1, "mean_absolute_difference_in_changes_between_members_as_percent_of_their_mean_size": 25.0}, "CCSD(T) on a cluster against r²SCAN+rVV10": {"on_each_member's_sign": {"agree": 3, "disagree": 0}, "on_each_pair's_order": {"agree": 2, "disagree": 1}, "mean_difference": 0.127, "mean_absolute_difference_as_percent_of_the_mean_size": 7.5, "mean_absolute_difference_in_changes_between_members_as_percent_of_their_mean_size": 55.0}, "RPBE against r²SCAN+rVV10": {"on_each_member's_sign": {"agree": 3, "disagree": 0}, "on_each_pair's_order": {"agree": 2, "disagree": 0, "too_close_to_tell": 1}, "mean_difference": 0.07, "mean_absolute_difference_as_percent_of_the_mean_size": 4.1, "mean_absolute_difference_in_changes_between_members_as_percent_of_their_mean_size": 40.0}, "ωB97M-V on a cluster against r²SCAN+rVV10": {"on_each_member's_sign": {"agree": 3, "disagree": 0}, "on_each_pair's_order": {"agree": 2, "disagree": 1}, "mean_difference": 0.0233, "mean_absolute_difference_as_percent_of_the_mean_size": 3.4, "mean_absolute_difference_in_changes_between_members_as_percent_of_their_mean_size": 60.0}}}, {"quantity": "the saddle's energy from the gas, in eV", "methods_and_checks": ["Plane-wave PAW DFT on slabs in VASP 6.6.1, with no zero-point terms. A learned potential proposed the structures, r²SCAN+rVV10 converged them, and any other method is a single point on those. Where 17 saddles from the same search were set against experiments, mostly for small molecules on silicon and metals, r²SCAN+rVV10's energy from the gas was off by 0.38 eV on average (70% of their mean size), and too low in 16. Against seven measured activation energies of eliminations from silanes, halodisilanes and germanes in the gas, r²SCAN+rVV10 with zero-point terms was off by 0.18 eV on average (8%), and missed our mark on the changes between like reactions (0.28 eV off, or about 100% of their mean size). On those molecules ωB97M-V (7%) and CCSD(T) (5%) met our marks. The highest step of one atom's removal didn't predict the measured activation energies of eight whole etches of Si and SiO₂, and missed our mark. Three of those, all by halogens or their atoms, had a stage for which no path to a stable product was found, and the other five were off by 0.8 eV on average (about 80%). These checks, and any counts of repeated searches, are from calculations in our DFT code, another code. The quickest 26 of 28 steps that were searched afresh in both codes had the same sort of outcome, though in one a search found only a part of the path. Their r²SCAN+rVV10 barriers and other energies differed by a mean 0.018 eV (under 2%), and by at most 0.05 eV but for two reaction energies (0.13 and 0.28 eV), whose searches probably found different products. The other 2 weren't compared. RPBE has no dispersion term, so can put a state that dispersion binds, as it does a large adsorbed molecule, far too high. The methods' agreement is therefore also counted without it. A value “on a cluster” is a hybrid's on the slab, corrected to the named method on a cluster that is cut from it, and so isn't independent of that hybrid's."], "members": [{"member": "HCl", "r²SCAN+rVV10": 1.15, "CCSD(T) on a cluster": 1.36, "HSE06-D3(BJ)": 1.18, "rev-vdW-DF2": 1.1, "RPBE": 1.58, "ωB97M-V on a cluster": 1.21}, {"member": "HF", "r²SCAN+rVV10": 0.84, "CCSD(T) on a cluster": 1.1, "HSE06-D3(BJ)": 0.98, "rev-vdW-DF2": 0.85, "RPBE": 1.22, "ωB97M-V on a cluster": 0.97}, {"member": "H₂O", "r²SCAN+rVV10": 1.08, "CCSD(T) on a cluster": 1.32, "HSE06-D3(BJ)": 1.19, "rev-vdW-DF2": 1.08, "RPBE": 1.57, "ωB97M-V on a cluster": 1.22}], "agreement": {"margin": 0.03, "all methods but CCSD(T) on a cluster and RPBE and ωB97M-V on a cluster": {"on_each_member's_sign": {"agree": 3, "disagree": 0}, "on_each_pair's_order": {"agree": 2, "disagree": 0, "too_close_to_tell": 1}}, "all methods": {"on_each_member's_sign": {"agree": 3, "disagree": 0}, "on_each_pair's_order": {"agree": 2, "disagree": 0, "too_close_to_tell": 1}}, "HSE06-D3(BJ) against r²SCAN+rVV10": {"on_each_member's_sign": {"agree": 3, "disagree": 0}, "on_each_pair's_order": {"agree": 2, "disagree": 0, "too_close_to_tell": 1}, "mean_difference": 0.0933, "mean_absolute_difference_as_percent_of_the_mean_size": 9.1, "mean_absolute_difference_in_changes_between_members_as_percent_of_their_mean_size": 35.5}, "rev-vdW-DF2 against r²SCAN+rVV10": {"on_each_member's_sign": {"agree": 3, "disagree": 0}, "on_each_pair's_order": {"agree": 2, "disagree": 0, "too_close_to_tell": 1}, "mean_difference": -0.0133, "mean_absolute_difference_as_percent_of_the_mean_size": 2.0, "mean_absolute_difference_in_changes_between_members_as_percent_of_their_mean_size": 19.4}, "CCSD(T) on a cluster against r²SCAN+rVV10": {"on_each_member's_sign": {"agree": 3, "disagree": 0}, "on_each_pair's_order": {"agree": 3, "disagree": 0}, "mean_difference": 0.237, "mean_absolute_difference_as_percent_of_the_mean_size": 23.1, "mean_absolute_difference_in_changes_between_members_as_percent_of_their_mean_size": 16.1}, "RPBE against r²SCAN+rVV10": {"on_each_member's_sign": {"agree": 3, "disagree": 0}, "on_each_pair's_order": {"agree": 2, "disagree": 0, "too_close_to_tell": 1}, "mean_difference": 0.433, "mean_absolute_difference_as_percent_of_the_mean_size": 42.3, "mean_absolute_difference_in_changes_between_members_as_percent_of_their_mean_size": 35.5}, "ωB97M-V on a cluster against r²SCAN+rVV10": {"on_each_member's_sign": {"agree": 3, "disagree": 0}, "on_each_pair's_order": {"agree": 2, "disagree": 0, "too_close_to_tell": 1}, "mean_difference": 0.11, "mean_absolute_difference_as_percent_of_the_mean_size": 10.7, "mean_absolute_difference_in_changes_between_members_as_percent_of_their_mean_size": 25.8}}}, {"quantity": "the adsorption energy, in eV", "methods_and_checks": ["Plane-wave PAW DFT on slabs in VASP 6.6.1, with no zero-point terms. A learned potential proposed the structures, r²SCAN+rVV10 converged them, and any other method is a single point on those. Where 17 saddles from the same search were set against experiments, mostly for small molecules on silicon and metals, r²SCAN+rVV10's energy from the gas was off by 0.38 eV on average (70% of their mean size), and too low in 16. Against seven measured activation energies of eliminations from silanes, halodisilanes and germanes in the gas, r²SCAN+rVV10 with zero-point terms was off by 0.18 eV on average (8%), and missed our mark on the changes between like reactions (0.28 eV off, or about 100% of their mean size). On those molecules ωB97M-V (7%) and CCSD(T) (5%) met our marks. The highest step of one atom's removal didn't predict the measured activation energies of eight whole etches of Si and SiO₂, and missed our mark. Three of those, all by halogens or their atoms, had a stage for which no path to a stable product was found, and the other five were off by 0.8 eV on average (about 80%). These checks, and any counts of repeated searches, are from calculations in our DFT code, another code. The quickest 26 of 28 steps that were searched afresh in both codes had the same sort of outcome, though in one a search found only a part of the path. Their r²SCAN+rVV10 barriers and other energies differed by a mean 0.018 eV (under 2%), and by at most 0.05 eV but for two reaction energies (0.13 and 0.28 eV), whose searches probably found different products. The other 2 weren't compared. RPBE has no dispersion term, so can put a state that dispersion binds, as it does a large adsorbed molecule, far too high. The methods' agreement is therefore also counted without it. A value “on a cluster” is a hybrid's on the slab, corrected to the named method on a cluster that is cut from it, and so isn't independent of that hybrid's."], "members": [{"member": "HCl", "r²SCAN+rVV10": -0.5, "CCSD(T) on a cluster": -0.35, "HSE06-D3(BJ)": -0.48, "rev-vdW-DF2": -0.45, "RPBE": -0.11, "ωB97M-V on a cluster": -0.38}, {"member": "HF", "r²SCAN+rVV10": -0.77, "CCSD(T) on a cluster": -0.66, "HSE06-D3(BJ)": -0.72, "rev-vdW-DF2": -0.7, "RPBE": -0.44, "ωB97M-V on a cluster": -0.69}, {"member": "H₂O", "r²SCAN+rVV10": -0.73, "CCSD(T) on a cluster": -0.67, "HSE06-D3(BJ)": -0.69, "rev-vdW-DF2": -0.67, "RPBE": -0.35, "ωB97M-V on a cluster": -0.67}], "agreement": {"margin": 0.03, "all methods but CCSD(T) on a cluster and RPBE and ωB97M-V on a cluster": {"on_each_member's_sign": {"agree": 3, "disagree": 0}, "on_each_pair's_order": {"agree": 2, "disagree": 0, "too_close_to_tell": 1}}, "all methods": {"on_each_member's_sign": {"agree": 3, "disagree": 0}, "on_each_pair's_order": {"agree": 2, "disagree": 0, "too_close_to_tell": 1}}, "HSE06-D3(BJ) against r²SCAN+rVV10": {"on_each_member's_sign": {"agree": 3, "disagree": 0}, "on_each_pair's_order": {"agree": 2, "disagree": 0, "too_close_to_tell": 1}, "mean_difference": 0.0367, "mean_absolute_difference_as_percent_of_the_mean_size": 5.5, "mean_absolute_difference_in_changes_between_members_as_percent_of_their_mean_size": 11.1}, "rev-vdW-DF2 against r²SCAN+rVV10": {"on_each_member's_sign": {"agree": 3, "disagree": 0}, "on_each_pair's_order": {"agree": 2, "disagree": 0, "too_close_to_tell": 1}, "mean_difference": 0.06, "mean_absolute_difference_as_percent_of_the_mean_size": 9.0, "mean_absolute_difference_in_changes_between_members_as_percent_of_their_mean_size": 7.4}, "CCSD(T) on a cluster against r²SCAN+rVV10": {"on_each_member's_sign": {"agree": 3, "disagree": 0}, "on_each_pair's_order": {"agree": 2, "disagree": 0, "too_close_to_tell": 1}, "mean_difference": 0.107, "mean_absolute_difference_as_percent_of_the_mean_size": 16.0, "mean_absolute_difference_in_changes_between_members_as_percent_of_their_mean_size": 33.3}, "RPBE against r²SCAN+rVV10": {"on_each_member's_sign": {"agree": 3, "disagree": 0}, "on_each_pair's_order": {"agree": 3, "disagree": 0}, "mean_difference": 0.367, "mean_absolute_difference_as_percent_of_the_mean_size": 55.0, "mean_absolute_difference_in_changes_between_members_as_percent_of_their_mean_size": 22.2}, "ωB97M-V on a cluster against r²SCAN+rVV10": {"on_each_member's_sign": {"agree": 3, "disagree": 0}, "on_each_pair's_order": {"agree": 2, "disagree": 0, "too_close_to_tell": 1}, "mean_difference": 0.0867, "mean_absolute_difference_as_percent_of_the_mean_size": 13.0, "mean_absolute_difference_in_changes_between_members_as_percent_of_their_mean_size": 22.2}}}, {"quantity": "the reaction energy, in eV"}]}